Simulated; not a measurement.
{"formula": "Mg4IrPd3", "space_group": "P4/mmm", "property": "optical response and colour of a metal", "method": {"name": "r²SCAN", "program": "dft", "known_error": "In our tests on 21 metals, its reflectance near 633 nm missed the measured one by 4 percentage points in the median, but by 19 to 28 in copper, TiN and AuAl₂, and in an earlier test by 38 in VN."}, "notes": ["The spectrum is that of independent particles, without local fields or spin–orbit coupling. The free electrons' damping isn't calculated, but taken as 0.1 eV. The transitions between bands are smeared by 0.1 eV, and their lifetimes, which would smooth peaks and dips, are left out.", "A reflectance is a flat surface's at normal incidence, and the colour is that of its mirror reflection in daylight. They and ε are means over polarisations. The film is free-standing and has that mean ε, and the sunlight is AM1.5G. The sphere is far smaller than the wavelength, and a value for a range is a mean over photon energy.", "The lowest plasmon is taken as the first energy at which ε₁ rises through zero with an ε₂ under 2, or under 5 if that zero is sharp. The strongest peak of energy loss can lie far higher. Over 8 eV ε₁ often grazes zero, so the plasmon can be many eV wide, and another zero could have counted. Its energy hasn't been tested against measurement."], "caution": "The crystal's structure or ground state is in some doubt; see the notes after the results.", "values": {"unscreened_plasma_energy_of_free_electrons_eV": 5.43, "least_unscreened_plasma_energy_over_polarisations_eV": 5.17, "polarisation_of_plasmon_and_onset": "none, as they are those of the mean ε", "lowest_plasmon_eV": 15.1, "interband_onset_eV": null, "reflectance_percent": {"450 nm": 55, "550 nm": 59, "633 nm": 68, "650 nm": 69}, "permittivity_at_633_nm": {"ε1": -11, "ε2": 12}, "interband_ε2": {"0.5 eV": 59, "0.75 eV": 43, "1 eV": 33, "1.25 eV": 25, "1.5 eV": 18, "2 eV": 12, "3 eV": 7.8, "5 eV": 4.6}, "plasmonic_quality_−ε1/ε2_at_633_nm": 0.87, "colour_CIELAB": {"L*": 82, "a*": 3, "b*": 5, "C*": 6}, "sunlight_absorbed_by_an_opaque_piece_percent": 31, "daylight_through_a_10_nm_film_percent": 35, "width_of_hyperbolic_range_eV": 0.0, "absorption_of_a_small_sphere_in_water_um2_per_um3": {"400 to 700 nm": 25, "700 to 1350 nm": 4.4}, "mean_interband_ε2_from_800_to_2500_nm": 33}, "structure": {"cell": {"a": 3.164, "c": 12.309}, "sites": [["Mg", "2g", 0, 0, 0.1189], ["Mg", "2g", 0, 0, 0.3735], ["Ir", "1c", 0.5, 0.5, 0], ["Pd", "1d", 0.5, 0.5, 0.5], ["Pd", "2h", 0.5, 0.5, 0.2493]], "relaxed_in": "r²SCAN", "starting_structure": "a calculated one from the Alexandria database"}, "ground_state": {"method": "r²SCAN", "program": "dft", "energy_above_hull_meV_per_atom": 8, "magnetic_order": "none"}, "notes_on_the_results": {"notes": ["The free electrons' plasma energy is 5.43 eV (5.6 across c and 5.2 along c). The mean ε₁ first rises through zero at 6.83 eV, but with an ε₂ of 2.4 that is too damped to count as a plasmon. With such a loss a zero counts only if its width is under a fifth of its energy, and this one's width is 6.60 eV. The lowest zero that is sharp, or has little loss, is the plasmon at 15.10 eV.", "The mean ε₂ of the transitions between bands is already over 1 at 0.3 eV, the lowest energy that is looked at, so no onset is given. A clear window, in which it stays under 1 just above the plasmon, is looked for only where the plasmon lies under 5 eV.", "The absorption of a small sphere of it in water has no strong, clear peak between 0.5 and 5 eV, but rises to 102 μm² per μm³ by 5 eV. The sphere's plasmon needs ε₁ near −3.5 and a small ε₂.", "From 6.80 eV to 7.01 eV, ε₁ is negative for one polarisation and positive for another. But to count as hyperbolic it has to be larger in size than ε₂ in both, and no such range is 0.05 eV wide. Within that stretch it comes nearest at 6.86 eV, where ε is 0.06 + 2.4i across c and −0.06 + 2.4i along c.", "The remaining notes are on the crystal's structure and ground state.", "The crystal lies 8 meV per atom above another structure of this formula, one built by analogy with a form of Li₃Mg₄Ir, in space group P4/mmm too but with its atoms arranged differently."]}, "run_times": {"this_property": ["r²SCAN single point with independent-particle optics (8 atoms, 484 k-points, 242-point k-mesh for the optics, 116 bands, k·p interpolation between the k-points): 95 s on 4 vCPUs (AMD EPYC)."]}}